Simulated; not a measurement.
{"title": "BH₃(g) → BH₂* + H*, at the two atoms of one dimer (bare Si and bare Si) on Si(001)-2×1", "sort": "dissociative adsorption", "process": "epitaxy on Si from the vapour, or its doping, pretreatment or contamination", "equation": "BH₃(g) → BH₂* + H*", "surface": "Si(001)-2×1: rows of dimers, eight to a cell. It is clean. The site is the two atoms of one dimer (Si and Si), which are bare. In the equation, * marks a group on the surface.", "molecules": ["borane"], "series": [{"series": "dissociative adsorption, as the reaction changes (crystal: Si; face: (001)-2×1; cover of the other sites: none; at the two atoms of one dimer (bare Si and bare Si))", "what_changes": "the reaction", "here": "BH₃(g) → BH₂* + H*"}, {"series": "dissociative adsorption, as the crystal changes (reaction: BH₃(g) → BH₂* + H*; face: (001)-2×1; cover of the other sites: none; site: the two atoms of one dimer)", "what_changes": "the crystal", "here": "Si, at the two atoms of one dimer (bare Si and bare Si)"}, {"series": "dissociative adsorption, as the crystal changes (reaction: BH₃(g) → BH₂* + H*; face: (001)-2×1; cover of the other sites: none; strain: that of growth on Si; at the two atoms of one dimer (bare Si and bare Si))", "what_changes": "the crystal", "here": "Si"}, {"series": "dissociative adsorption, as the face changes (reaction: BH₃(g) → BH₂* + H*; crystal: Si; cover of the other sites: none)", "what_changes": "the face", "here": "(001)-2×1, at the two atoms of one dimer (bare Si and bare Si)"}, {"series": "dissociative adsorption, as the cover of the other sites changes (reaction: BH₃(g) → BH₂* + H*; crystal: Si; face: (001)-2×1; at the two atoms of one dimer (bare Si and bare Si))", "what_changes": "the cover of the other sites", "here": "none"}, {"series": "dissociative adsorption, as the site changes (reaction: BH₃(g) → BH₂* + H*; crystal: Si; face: (001)-2×1; cover of the other sites: none)", "what_changes": "the site", "here": "at the two atoms of one dimer (bare Si and bare Si)"}, {"series": "dissociative adsorption, as the site's atoms change (reaction: BH₃(g) → BH₂* + H*; crystal: Si; face: (001)-2×1; cover of the other sites: none; site: the two atoms of one dimer)", "what_changes": "the site's atoms", "here": "at the two atoms of one dimer (bare Si and bare Si)"}, {"series": "dissociative adsorption, as the strain changes (reaction: BH₃(g) → BH₂* + H*; crystal: Si; face: (001)-2×1; cover of the other sites: none; at the two atoms of one dimer (bare Si and bare Si))", "what_changes": "the strain", "here": "none"}, {"series": "dissociative adsorption, as the top layers change (reaction: BH₃(g) → BH₂* + H*; crystal: Si; face: (001)-2×1; cover of the other sites: none; site: the two atoms of one dimer)", "what_changes": "the top layers", "here": "the crystal's own, at the two atoms of one dimer (bare Si and bare Si)"}, {"series": "dissociative adsorption, as a guest atom changes (reaction: BH₃(g) → BH₂* + H*; crystal: Si; face: (001)-2×1; cover of the other sites: none; at the two atoms of one dimer (bare Si and bare Si))", "what_changes": "a guest atom", "here": "none"}], "method": {"slab": "The slab has 7 atomic layers, and was built at the bulk's r²SCAN+rVV10 lattice constants. Its lowest two layers are held, as is the underside's ending of H. The top's reconstruction and cover were chosen, and weren't tested against others. For this record DFT relaxed all but the 64 held atoms of the slab's 144 (Si₁₁₂H₃₂), in a periodic cell of 15.37 by 15.37 Å at 90° (2.36 nm²) that is 25 Å high.", "dft": "Plane-wave PAW DFT in our DFT code, with a cutoff of 510 eV (around which the plane waves fade out), the single k-point (0.25, 0.25), Gaussian smearing of 0.02 eV and a dipole correction. Each gas is one molecule in a box, at the same cutoff. Structures were converged on r²SCAN+rVV10's own forces, to 0.03 eV/Å unless a doubt says otherwise, by our optimiser, in which a learned potential only chooses the next point. Each energy is then a single point with a search for lower electronic states, magnetic ones included. The values in HSE06-D3(BJ), rev-vdW-DF2 and RPBE are such single points on r²SCAN+rVV10's structures, and not those methods' own minima or saddles. RPBE has no dispersion term, so can put a state that dispersion binds, as it does a large adsorbed molecule, far too high.", "search": "Paths were searched with the potential PET-MAD (PET-MAD-S 1.6, learned from r²SCAN without spin), with D3(BJ) added. From 2 choices of reacting atoms it relaxed 217 poses with the bonds half made, tried to climb from 27 of them to saddles, and drove the bonds from 20 other starts, and found 20 paths, repeats included. Some of those tries were on this slab with its other bare atoms of group IV capped by H, since the potential can let them catch the fragments. A saddle from there was only a first guess on the bare slab. 3 of the lowest paths were then tried in DFT. The record gives one that runs downhill from the gas if there is one, and otherwise the lowest, preferring those without side reactions. Each saddle has a negative curvature in DFT, and was followed down on both sides. A lower path, or another reaction altogether, may exist. Any barrier between the gas and the path's start wasn't searched for in DFT.", "zero_point_terms": "They are harmonic, from the vibrations of 10 atoms at and around the reacting bonds, with all the others held. Each is for r²SCAN+rVV10's own states, and needn't suit a method whose value is between others.", "warnings": "The optimiser's points go through the program's interface for dynamics, which can warn of a trajectory's energy whenever the search jumps to an unrelated structure. A real change of electronic state at a given structure shows against its single point, and is then listed as a doubt."}, "known_errors": ["This sort of step missed our check against measurements. Against 3 measured activation energies of hydrides' and HCl's sticking on Si(001) and Ge(001), with zero-point terms added and the lowest of our mechanisms for each, r²SCAN+rVV10 was off by 0.33 eV on average (98% of their mean size), and too low in each. On the same structures the error was 0.26 eV (77%) in HSE06-D3(BJ), 0.21 eV (62%) in rev-vdW-DF2, 0.19 eV (57%) in RPBE. An apparent activation energy of sticking is only a rough measure of the saddle's energy from the gas.", "In 94 random steps of this kind, a second search with two to four times the tries found a path more than 0.1 eV lower, or one with no barrier, in 6, where barriers averaged 1.0 eV. Six slower ones hadn't ended, and neither search can find a mechanism that wasn't among its routes.", "On our structures, mostly of non-metals, VASP's single points repeated 133 of r²SCAN+rVV10's barriers to 0.008 eV on average (1% of their mean size), and 159 reaction energies to 0.012 eV (1%). A finer k-mesh moved such values by under 0.01 eV on average (under 1%), and by 0.17 eV at most.", "Energies are electronic ones, extrapolated to no smearing, with no zero-point, thermal or entropy terms and no spin–orbit coupling. They hold for this slab and coverage, and the slab's size wasn't varied for this case."], "doubts": ["Some of these results are doubtful; see the notes after them."], "reacting_bonds": {"site_and_mechanism": "BH₂ goes to a surface Si atom and H to the other", "bonds_to_form": ["B145–Si11", "H146–Si12"], "bonds_to_break": ["B145–H146"]}, "outcome": "One saddle was found on the path.", "values": [{"quantity": "barrier", "definition": "The energy of the saddle less that of the path's start.", "eV": {"r²SCAN+rVV10": 0.08, "HSE06-D3(BJ)": 0.08, "rev-vdW-DF2": 0.07, "RPBE": 0.08}, "agreement": "The slab's 3 methods with dispersion span 0.01 eV.", "zero_point_term_to_add_eV": {"r²SCAN+rVV10": -0.05}}, {"quantity": "saddle's energy from the gas", "definition": "The energy of the saddle less that of the reactants apart. It's negative where the saddle lies below the gas's level.", "eV": {"r²SCAN+rVV10": -2.11, "HSE06-D3(BJ)": -2.06, "rev-vdW-DF2": -1.88, "RPBE": -1.56}, "agreement": "The slab's 3 methods with dispersion agree on the sign, and span 0.23 eV, or 11% of r²SCAN+rVV10's value. RPBE, without dispersion, has the same sign as r²SCAN+rVV10.", "zero_point_term_to_add_eV": {"r²SCAN+rVV10": 0.06}}, {"quantity": "reverse barrier", "definition": "The energy of the saddle less that of the path's end.", "eV": {"r²SCAN+rVV10": 0.03, "HSE06-D3(BJ)": 0.02, "rev-vdW-DF2": 0.04, "RPBE": 0.05}, "agreement": "The slab's 3 methods with dispersion span 0.02 eV.", "zero_point_term_to_add_eV": {"r²SCAN+rVV10": -0.01}}, {"quantity": "adsorption energy", "definition": "The energy of the path's start less that of the reactants apart. It's negative where the gas binds. In that state Si11–B145 formed already, though none of the step's bonds has parted. Only places near the reacting sites were searched.", "eV": {"r²SCAN+rVV10": -2.19, "HSE06-D3(BJ)": -2.14, "rev-vdW-DF2": -1.95, "RPBE": -1.64}, "agreement": "The slab's 3 methods with dispersion agree on the sign, and span 0.24 eV, or 11% of r²SCAN+rVV10's value. RPBE, without dispersion, has the same sign as r²SCAN+rVV10.", "zero_point_term_to_add_eV": {"r²SCAN+rVV10": 0.1}}, {"quantity": "reaction energy", "definition": "The energy of the path's end less that of the reactants apart. It's negative where the step releases energy. The product is the minimum in which this path ends, and may not be the lowest.", "eV": {"r²SCAN+rVV10": -2.15, "HSE06-D3(BJ)": -2.07, "rev-vdW-DF2": -1.92, "RPBE": -1.61}, "agreement": "The slab's 3 methods with dispersion agree on the sign, and span 0.23 eV, or 11% of r²SCAN+rVV10's value. RPBE, without dispersion, has the same sign as r²SCAN+rVV10.", "zero_point_term_to_add_eV": {"r²SCAN+rVV10": 0.07}}, {"quantity": "reaction energy to the lowest product found", "definition": "The same equation's energy, to the lowest product of a separate search over sites and conformers, which a learned potential proposed and DFT relaxed. No path to that product was calculated. This case's series take this value. Its route or site, before it relaxed: BH₂ goes to a surface Si atom and H to the other. In it Si11 is bonded to B145, Si23, Si12 and Si27; Si12 is bonded to H146, Si28, Si24 and Si11; B145 is bonded to H147, H148, Si11, Si27 and Si15; H146 is bonded to Si12.", "eV": {"r²SCAN+rVV10": -2.48, "HSE06-D3(BJ)": -2.36, "rev-vdW-DF2": -2.23, "RPBE": -1.83}, "agreement": "The slab's 3 methods with dispersion agree on the sign, and span 0.25 eV, or 10% of r²SCAN+rVV10's value. RPBE, without dispersion, has the same sign as r²SCAN+rVV10."}], "notes": ["No rate is given, since the barrier or the vibrations that were calculated don't support one.", "HSE06-D3(BJ)'s values are less sure, since the program warned of the surface before the step, the path's start, the saddle and the path's end (dispersion reference change)."], "states": {"about": "All of these are r²SCAN+rVV10's, unless a key names another method. An atom's number is its place in the cell, and a bonded neighbour is any atom within about 1.3 times the sum of the covalent radii, which at a saddle can be a mere contact. Energies count from the surface before the step, with any arriving gas far away. An imaginary wavenumber is from DFT's curvature along a direction that the optimiser's model gave, so its size is a lower limit. Stiff vibrations are the harmonic ones above 1300 cm⁻¹, of the atoms around the reacting bonds alone. Bader's charges are left out where their basins were doubtful, and on a slab with covalent bonds between like atoms, where their signs can mislead. Löwdin's are on another scale, and are too positive by the electrons that their orbitals miss, as their mean shows. A slab's gap and edges are those of the whole thin slab at its k-points, surface states and underside included, so they aren't the material's own. Those points omit Γ, so they can overstate even the slab's gap, and serve only to compare states. Where a molecule has no bound empty level, its LUMO is a state of its box. The dipole is the whole cell's, and is positive where its positive end is on top.", "in_order": [{"state": "the surface before the step", "is": "a minimum", "bonded_neighbours_Å": {"Si11": "Si12 2.34, Si23 2.39, Si27 2.39", "Si12": "Si24 2.33, Si28 2.33, Si11 2.34"}, "loewdin_charges_e": {"Si11": -0.12, "Si12": 0.24, "mean of all atoms": 0.04}, "gap_eV": {"r²SCAN+rVV10": 0.58, "HSE06-D3(BJ)": 0.96}, "band_edges_from_the_vacuum_eV": {"r²SCAN+rVV10": {"highest_filled": -5.34, "lowest_empty": -4.76}, "HSE06-D3(BJ)": {"highest_filled": -5.51, "lowest_empty": -4.55}}, "dipole_e_Å": -0.33}, {"state": "the arriving gas", "is": "a molecule of BH₃", "lengths_Å": {"B145–H146": 1.19}, "stiff_vibrations_per_cm": [2560, 2691, 2692], "bonded_neighbours_Å": {"B145": "H147 1.19, H148 1.19, H146 1.19", "H146": "B145 1.19"}, "loewdin_charges_e": {"B145": 0.02, "H146": 0.06, "mean of all atoms": 0.05}, "homo_lumo_gap_eV": {"r²SCAN+rVV10": 6.27, "HSE06-D3(BJ)": 7.17}}, {"state": "the path's start", "is": "a minimum", "energy_eV": -2.19, "lengths_Å": {"B145–Si11": 2.03, "H146–Si12": 1.61, "B145–H146": 1.42}, "stiff_vibrations_per_cm": [1321, 1709, 2532, 2628], "bonded_neighbours_Å": {"Si11": "B145 2.03, Si27 2.34, Si23 2.34, Si12 2.36", "Si12": "H146 1.61, B145 2.28, Si28 2.35, Si24 2.35, Si11 2.36", "B145": "H148 1.20, H147 1.20, H146 1.42, Si11 2.03, Si12 2.28", "H146": "B145 1.42, Si12 1.61"}, "loewdin_charges_e": {"Si11": 0.16, "Si12": 0.3, "B145": -0.47, "H146": 0.09, "mean of all atoms": 0.04}, "gap_eV": {"r²SCAN+rVV10": 0.64, "HSE06-D3(BJ)": 1.02}, "dipole_e_Å": -0.37, "other_bonds_since_the_reactants": "Si12–B145 formed"}, {"state": "the saddle", "is": "a saddle", "energy_eV": -2.11, "lengths_Å": {"B145–Si11": 1.97, "H146–Si12": 1.52, "B145–H146": 1.92}, "angles_deg": {"H146–B145–Si11": 103, "B145–H146–Si12": 91}, "imaginary_wavenumber_per_cm": 283, "stiff_vibrations_per_cm": [2019, 2564, 2661], "bonded_neighbours_Å": {"Si11": "B145 1.97, Si23 2.35, Si27 2.35, Si12 2.42", "Si12": "H146 1.52, Si28 2.36, Si24 2.36, Si11 2.42, B145 2.48", "B145": "H148 1.19, H147 1.19, Si11 1.97, Si12 2.48", "H146": "Si12 1.52"}, "loewdin_charges_e": {"Si11": 0.19, "Si12": 0.22, "B145": -0.34, "H146": 0.02, "mean of all atoms": 0.04}, "gap_eV": {"r²SCAN+rVV10": 0.64, "HSE06-D3(BJ)": 1.02}, "dipole_e_Å": -0.34}, {"state": "the path's end", "is": "a minimum", "energy_eV": -2.15, "lengths_Å": {"B145–Si11": 1.94, "H146–Si12": 1.5, "B145–H146": 2.57}, "stiff_vibrations_per_cm": [2134, 2572, 2666], "bonded_neighbours_Å": {"Si11": "B145 1.94, Si27 2.35, Si23 2.35, Si12 2.47", "Si12": "H146 1.50, Si24 2.36, Si28 2.36, Si11 2.47", "B145": "H148 1.19, H147 1.19, Si11 1.94", "H146": "Si12 1.50"}, "loewdin_charges_e": {"Si11": 0.21, "Si12": 0.19, "B145": -0.27, "H146": -0.02, "mean of all atoms": 0.04}, "gap_eV": {"r²SCAN+rVV10": 0.64, "HSE06-D3(BJ)": 1.02}, "dipole_e_Å": -0.33}]}, "structures": {"about": "Positions in Å of the reacting groups and the atoms that hold them, with the vacuum along +z. The slab is periodic in its plane, so two bonded atoms may be printed a cell apart. The minima and saddles are r²SCAN+rVV10's.", "the path's start": "Si11 8.39 7.69 15.00; Si12 10.74 7.69 14.75; Si23 7.80 5.78 13.77; Si24 11.40 5.64 13.79; Si27 7.80 9.59 13.77; Si28 11.40 9.73 13.79; B145 9.53 7.69 16.68; H146 10.91 7.69 16.35; H147 9.52 8.73 17.27; H148 9.53 6.65 17.28", "the saddle": "Si11 8.41 7.69 14.99; Si12 10.83 7.69 14.87; Si23 7.80 5.78 13.76; Si24 11.40 5.67 13.80; Si27 7.80 9.59 13.76; Si28 11.40 9.70 13.80; B145 9.24 7.69 16.77; H146 11.12 7.69 16.37; H147 9.40 8.73 17.33; H148 9.40 6.65 17.33", "the path's end": "Si11 8.41 7.69 15.00; Si12 10.88 7.69 14.95; Si23 7.81 5.78 13.76; Si24 11.40 5.70 13.80; Si27 7.81 9.59 13.76; Si28 11.40 9.68 13.80; B145 8.89 7.69 16.88; H146 11.41 7.69 16.35; H147 9.10 8.72 17.43; H148 9.10 6.65 17.43"}, "notes_on_the_results": {"doubts": ["The program warned of the lowest product in HSE06-D3(BJ) (dispersion reference change)."]}, "run_times": ["relaxations with the learned potential PET-MAD and D3(BJ) (144 atoms): 34 s on 8 vCPUs (AMD EPYC).", "r²SCAN+rVV10 relaxation in our DFT code, with the learned potential PET-MAD choosing the steps, 8 runs (144 to 148 atoms): 44 to 333 s each on 16 vCPUs (AMD EPYC, Intel Xeon).", "r²SCAN+rVV10 single point in our DFT code, with a search for lower electronic states, 11 runs (144 to 148 atoms): 110 to 374 s each on 16 vCPUs (AMD EPYC, Intel Xeon).", "search for the step's paths with the learned potential PET-MAD and D3(BJ), 2 runs (148 to 162 atoms): 1,628 to 2,983 s each on 16 vCPUs (AMD EPYC, Intel Xeon).", "r²SCAN+rVV10 relaxation of a molecule in our DFT code, with the learned potential PET-MAD choosing the steps (4 atoms): 18 s on 8 vCPUs (AMD EPYC).", "r²SCAN+rVV10 single point of a molecule in our DFT code, with a search for lower electronic states (4 atoms): 20 s on 8 vCPUs (AMD EPYC).", "r²SCAN+rVV10 search for saddles and their ends in our DFT code, with the learned potential PET-MAD choosing the steps (148 atoms): 640 s on 16 vCPUs (AMD EPYC).", "search for the lowest product with the learned potential PET-MAD and D3(BJ) (148 atoms): 436 s on 16 vCPUs (AMD EPYC).", "rev-vdW-DF2 single point in our DFT code, with a search for lower electronic states, 2 runs (144 to 148 atoms): 54 to 118 s each on 16 vCPUs (AMD EPYC).", "RPBE single point in our DFT code, with a search for lower electronic states, 2 runs (144 to 148 atoms): 43 to 51 s each on 16 vCPUs (AMD EPYC).", "HSE06-D3(BJ) single point in our DFT code, with a search for lower electronic states (148 atoms): 24 s on one H100.", "rev-vdW-DF2 single point of a molecule in our DFT code, with a search for lower electronic states (4 atoms): 9 s on 8 vCPUs (AMD EPYC).", "RPBE single point of a molecule in our DFT code, with a search for lower electronic states (4 atoms): 6 s on 8 vCPUs (AMD EPYC).", "HSE06-D3(BJ) single point of a molecule in our DFT code, with a search for lower electronic states (4 atoms): 12 s on 8 vCPUs (AMD EPYC).", "HSE06-D3(BJ) single point in our DFT code, with a search for lower electronic states (144 atoms): 22 s on one H200.", "rev-vdW-DF2 single points on 3 structures in our DFT code, with a search for lower electronic states (148 atoms): 238 s on 16 vCPUs (AMD EPYC).", "RPBE single points on 3 structures in our DFT code, with a search for lower electronic states (148 atoms): 197 s on 16 vCPUs (AMD EPYC).", "HSE06-D3(BJ) single points on 3 structures in our DFT code, with a search for lower electronic states (148 atoms): 57 s on one H200.", "r²SCAN+rVV10 force constants by finite differences in our DFT code, 4 runs (144 to 148 atoms): 332 to 915 s each on 16 vCPUs (AMD EPYC).", "r²SCAN+rVV10 force constants by finite differences in our DFT code (4 atoms): 39 s on 8 vCPUs (AMD EPYC)."]}